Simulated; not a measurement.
{"formula": "CaSi2O5", "space_group": "C2/c", "property": "relaxed structure and ground state", "method": {"name": "B3LYP", "program": "dft", "in_general": "The crystal is relaxed with density functional theory in a plane-wave PAW code, using B3LYP, a hybrid functional that was fitted to molecules, with a fifth of exact exchange, with spin. DFT starts from a learned potential's guess (PET-MAD or PET-OMat) where that lies near the starting structure, and from the starting structure too where the guess goes far. A few collinear magnetic orders are tried wherever a moment survives, and the relaxation keeps the starting symmetry unless such an order lowers it. All this is at 0 K, for perfectly ordered crystals, without zero-point energy, spin–orbit coupling, a Hubbard U or long-range dispersion forces. Here r²SCAN relaxes each crystal first and searches its magnetic orders. B3LYP then relaxes it again on a coarser k-mesh, and its energy is corrected to the usual mesh by the change that r²SCAN shows between the two. In HSE06, where we tested it, that leaves an error of about 2 meV per atom in an insulator, and up to 20 in a metal. Where both functionals give a crystal no moments and a gap of over 0.15 eV, and r²SCAN shows that the coarser mesh displaces its structure, that is corrected in the same way."}, "values": {"volume_Å3_per_atom": 10.25, "density_g_per_cm3": 3.57, "formation_energy_eV_per_atom": -3.052, "band_gap_eV": 7.12, "least_direct_gap_eV": 7.37, "magnetic_order": "none"}, "structure": {"cell": {"a": 6.426, "b": 8.436, "c": 6.617, "beta": 113.82}, "sites": [["Ca", "4e", 0, 0.3269, 0.25], ["Si", "4a", 0, 0, 0], ["Si", "4e", 0, 0.6849, 0.25], ["O", "4e", 0, 0.0581, 0.25], ["O", "8f", 0.0924, 0.2014, 0.603], ["O", "8f", 0.1982, 0.4345, 0.9082]], "relaxed_in": "B3LYP", "starting_structure": "a guess that was made from an entry of the Crystallography Open Database, and that a learned potential may have relaxed", "before_relaxation": {"space_group": "C2/c", "cell": {"a": 6.407, "b": 8.484, "c": 6.623, "beta": 113.15}, "sites": [["Ca", "4e", 0, 0.3291, 0.25], ["Si", "4a", 0, 0, 0], ["Si", "4e", 0, 0.686, 0.25], ["O", "4e", 0, 0.0596, 0.25], ["O", "8f", 0.0958, 0.2003, 0.6029], ["O", "8f", 0.1967, 0.4331, 0.9132]]}}, "notes_on_the_results": {"notes": ["Relaxed CaSi₂O₅: space group C2/c, 16 atoms in the primitive cell, 10.25 Å³ per atom, 3.57 g/cm³", "Neighbours: Ca has 9 O (7 at 2.27 to 2.41 and 2 at 3.14 Å) and 1 Si at 3.02 Å [2 more O at 3.37 Å]. Si1 has 6 O (2 at 1.73, 2 at 1.84 and 2 at 1.87 Å) [SiO₆ octahedron]. Si2 has 4 O (2 at 1.63 and 2 at 1.64 Å) [SiO₄ tetrahedron, angles 104 to 112°]. O1 has 2 Si at 1.73 Å (147° apart) and 1 Ca at 2.27 Å. O2 has 2 Si at 1.64 and 1.84 Å (128° apart) and 2 Ca at 2.41 Å. O3 has 2 Si at 1.63 and 1.87 Å (146° apart) and 2 Ca at 2.39 and 3.14 Å. The shortest Si–Si distance is 3.13 Å and Ca–Ca 3.79 Å.", "Formation energy: −3.052 eV per atom, from fcc Ca (space group Fm-3m), Si (space group Fd-3m) and O₂ molecules.", "Magnetism: no moments.", "r²SCAN had relaxed the crystal to 10.04 Å³ per atom.", "Band gap (B3LYP): 7.12 eV, indirect, from a point near k = (0.43, 0.06, −0.17) to Γ. The least direct gap is 7.37 eV, at Γ. On this structure r²SCAN's gap is 5.64 eV, and its least direct gap is 5.87 eV. Here k is in the reciprocal axes of the conventional cell."]}, "run_times": {"this_calculation": ["The learned potential PET-MAD, first guess at the structure, which DFT may not use (16 atoms): 13 s on 4 vCPUs (AMD EPYC).", "r²SCAN single point, 2 runs (16 atoms): 7 s (3×3×3 k-mesh) and 9 s (63 k-points, spin-polarised) on 4 vCPUs (AMD EPYC).", "r²SCAN single point, 2 runs (16 atoms, 294 k-points): 15 to 20 s each on 16 vCPUs.", "r²SCAN relaxation (16 atoms, 63 k-points, 5 steps): 5 s on 16 vCPUs (AMD EPYC).", "B3LYP relaxation (16 atoms, 3×3×3 k-mesh, 6 steps): 29 s on 16 vCPUs (Intel Xeon).", "r²SCAN single point with band energies (16 atoms, 63 k-points, bands at 115 k-points): 6 s on 16 vCPUs (Intel Xeon).", "r²SCAN single point with band energies, 2 runs (16 atoms, 63 k-points): 9 s (bands at 10 k-points) and 19 s (bands at 31 k-points) on 4 vCPUs (AMD EPYC).", "B3LYP single point with band energies (16 atoms, 45 k-points, bands at 1 k-point): 9 s on 16 vCPUs (AMD EPYC).", "Together these used 26 vCPU-minutes."]}}